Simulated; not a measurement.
{"formula": "ZnIn2S4", "space_group": "P-3m1", "property": "lattice thermal conductivity", "of": {"temperature_K": 600}, "method": {"name": "the phonons' Boltzmann equation with three-phonon, four-phonon and isotope scattering, and wave-like tunnelling between branches, on forces from r²SCAN+rVV10", "program": "The DFT code, phono3py 4.13 and FourPhonon 1.3, with our own scripts for the force constants", "known_error": "In our tests near 300 K, some in PBEsol, crystals that were too anharmonic for this method or had imaginary modes came out at 0.3 to 4 times the measured value."}, "notes": ["The crystal is taken as perfectly ordered, and any mixing of its elements on one kind of site, as in a solid solution, would usually lower the conductivity, and greatly if their masses differ widely.", "An element's sites are numbered in the order in which the structure lists them.", "Wavevectors q are in the reciprocal axes of the conventional cell."], "caution": "Some of these results are doubtful; see the notes after them.", "structure": {"cell": {"a": 3.883, "c": 24.777}, "sites": [["Zn", "2d", "1/3", "2/3", 0.0421], ["In", "2c", 0, 0, 0.2316], ["In", "2d", "1/3", "2/3", 0.6068], ["S", "2d", "1/3", "2/3", 0.1836], ["S", "2d", "1/3", "2/3", 0.4388], ["S", "2d", "1/3", "2/3", 0.703], ["S", "2d", "1/3", "2/3", 0.9384]], "relaxed_in": "r²SCAN+rVV10", "starting_structure": "a calculated one from the Materials Project"}, "values": {"conductivity_W_per_m_K": null}, "ground_state": {"method": "r²SCAN+rVV10", "program": "dft", "energy_above_hull_meV_per_atom": 83, "magnetic_order": "none"}, "notes_on_the_results": {"notes": ["The conductivity isn't settled, since at 600 K the calculated widths of its phonons are on average 13.0% of their frequencies, and we trust this perturbation theory only up to 8%. The fitted force constants give no imaginary phonon.", "The solution itself came to 1.86 W/(m K), as a mean over directions. That and the figures below may be far off, and count as no values. In our tests, crystals that were too anharmonic mostly came out at 0.4 to 0.9 times their measured conductivities, but CuI at 4 times. The force constants were fitted to the forces in 86 randomly displaced supercells, with Born charges found by perturbation theory with r²SCAN.", "By direction, the solution came to 2.56 W/(m K) in the plane of a and b, and 0.47 along c. The lowest isn't settled, since much of it is tunnelling between modes, which this method overestimates across weakly bound layers or chains.", "The heat capacity is 1.75 MJ/(m³ K). In displacements as large as classical thermal motion's, the cubic forces are 28% of the harmonic ones. The strongest bonds set that figure, which says little of a loosely held atom. Over all the modes, most of which carry little heat, the phonons' widths are on average 13.0% of their frequencies. Four-phonon collisions make 18% of the scattering of those that carry the heat.", "Half of the heat is carried by phonons below 47 cm⁻¹, and nine tenths below 84, in a spectrum that reaches 395. Half is carried by free paths of over 13 nm, in modes that hold 1.8% of the heat capacity. Half is carried by phonons that are faster than 2.1 km/s, and half by those that live longer than 5.3 ps. These medians follow whichever modes still carry the heat, so more scattering can raise them.", "By frequency, in steps of 20 cm⁻¹ from zero, the shares of the heat are 14, 24, 24, 26, 6, 1 and 1%, with 5% above 140. By branch, counted from the lowest at each wavevector, the first 6 carry 8, 10, 6, 7, 7 and 10%, and the other 36 together 52%.", "These are the 8 modes with the largest shares of the heat on this mesh of 507 wavevectors, each with its number of equivalent wavevectors, its frequency, speed and lifetime, and their joint share: branch 9 at q = (1/13, 0, 0), ×6, 36 cm⁻¹, 4.1 km/s, 15 ps, 4.7%; branch 2 at q = (1/13, 0, 0), ×6, 19 cm⁻¹, 2.4 km/s, 39 ps, 4.1%; branch 2 at q = (1/13, 0, 1/3), ×6, 21 cm⁻¹, 2.2 km/s, 36 ps, 2.9%; branch 13 at q = (0, 1/13, 1/3), ×6, 47 cm⁻¹, 4.2 km/s, 11 ps, 2.0%; branch 1 at q = (1/13, 0, 0), ×6, 10 cm⁻¹, 1.6 km/s, 34 ps, 1.9%; branch 3 at q = (0, 1/13, 1/3), ×6, 24 cm⁻¹, 2.2 km/s, 36 ps, 1.9%; branch 13 at q = (1/13, 0, 1/3), ×6, 47 cm⁻¹, 4.2 km/s, 9.9 ps, 1.8%; branch 13 at q = (1/13, 0, 0), ×6, 47 cm⁻¹, 4.3 km/s, 9.3 ps, 1.8%. The modes nearest Γ also stand for the longer waves that the mesh misses, so their shares, and those of the lowest frequencies, depend on the mesh. The four-phonon rates are sampled at random, so the lifetime and share of a mode that is scattered mostly that way can be far off.", "It would be 31% higher without four-phonon scattering, the same with one isotope of each element, and 3% lower by relaxation times, which treat every collision as resisting the flow. Tunnelling between modes gives 9% of it, or 0.17 W/(m K), which is left out of the shares of the heat above. Our own correction for the longest sound waves, which phono3py's mesh samples poorly, gives 9% of the conductivity. In grains of 100 nm, whose walls scatter every phonon, it is 1.52 W/(m K), or 82% as much. That includes 0.17 W/(m K) of tunnelling, which was calculated again with the walls' scattering added to the modes' widths. Of the heat in those grains, tunnelling aside, half is carried below 57 cm⁻¹ and nine tenths below 92, and the lowest three branches carry 18%. Tunnelling isn't calculated again for the mean values without four-phonon scattering and with one isotope of each element, but is held at 0.17 W/(m K).", "By the fitted force constants, the lowest optical mode at Γ is 17 cm⁻¹, moving the atoms mostly perpendicular to c, with 47% of its kinetic energy on In (44% on In2), 27% on Zn and 25% on S (13% on S4 and 11% on S2); and the lowest mode of the waves that double the cell, at A, is 9 cm⁻¹, moving the atoms mostly perpendicular to c, with 37% of its kinetic energy on In (33% on In1), 32% on S (15% on S4) and 30% on Zn. Under 40 cm⁻¹ the fit can be off by tens of cm⁻¹, and can hide a weak instability. A mode can be low because its atoms are heavy, so these shares needn't show which atom is held most loosely.", "At 600 K its phonons are strongly damped. Heat then also shifts their frequencies, which is left out, and can change the value by a third or more.", "In its harmonic spectrum, by frozen waves, a mode at Γ or on the zone's boundary is too soft, beside the calculation's noise, to be sure of its frequency or that it's real.", "The remaining notes are on the crystal's structure and ground state.", "The crystal's relaxation moved far from the starting structure.", "The crystal lies 83 meV per atom above another structure of this formula, one from the Materials Project in space group Fd-3m.", "At its size, the gap in r²SCAN+rVV10 is typically 20 to 40% too narrow, by our tests, and can be under half the real one."]}, "run_times": {"this_property": ["Drawing of randomly displaced supercells: 2 s on 4 vCPUs (AMD EPYC).", "r²SCAN+rVV10 single point, 90 runs: from 7 s (42 atoms, 9 k-points) to 20 s (70 atoms, 12 k-points) on 16 vCPUs (AMD EPYC), summing to 19 min.", "r²SCAN DFPT permittivity and Born charges with their ground state (14 atoms, 144 k-points, 441-point k-mesh for the density and further k-points of its own for the field's response): 1.8 min on 16 vCPUs (AMD EPYC).", "phono3py and FourPhonon, phonon Boltzmann transport with three-phonon scattering and randomly sampled four-phonon processes, after a fit of force constants to given forces (14 atoms, 507 three-phonon q-points): 4.6 min on 16 vCPUs (AMD EPYC).", "Together these used 6.9 vCPU-hours."]}}